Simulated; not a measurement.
{"title": "the first reaction of H• near the Si–Si chain bond of (*Si)(*SiF)₂SiF, on Si(110), with one F on each top Si atom", "sort": "an etchant's first reaction at a bond", "process": "chemical etching, by neutral molecules or atoms in a vacuum, with no ions, light or solvent", "equation": "the surface + H(g) → H (on the site's own Si49), with none of the surface's bonds parted", "notation": "A star marks an atom that is bound to the rest of the solid, a dot a dangling bond, and (g) one molecule or atom in the gas.", "surface": "Si(110), with one F on each top Si atom. It was made from the H-ended face, with F in place of each H.", "molecules": ["H, hydrogen atom"], "method": {"slab": "The slab was cut from the bulk crystal, with 5 atomic layers and an H-capped back. The lowest layer and its H are held. For this record DFT relaxed all but the 24 held atoms of the slab's 84 (Si₆₀H₁₂F₁₂), in a periodic cell of 11.53 by 10.87 Å at 90° (1.25 nm²) that is 25 Å high. The cell's sides and the held atoms' places were set beforehand, with our DFT code, another plane-wave PAW code.", "dft": "Plane-wave PAW DFT in VASP 6.6.1, with a cutoff of 500 eV, a 2×2 mesh of k-points shifted from Γ by 0.5 and 0.5 of a step, Gaussian smearing of 0.01 eV and a dipole correction. Each gas is one molecule in a box, at the same cutoff. The PAW datasets are VASP's F_GW_new, H_GW and Si, whose projectors are applied in real space on slabs. Structures were converged on r²SCAN+rVV10's own forces, to 0.03 eV/Å unless a doubt says otherwise, by our optimiser, in which a learned potential only chooses the next point. Each energy is then a single point from a fresh start, with its total moment held at a whole number. Where a closed shell on a slab had orbitals that polarise easily, or a narrow gap, a start with opposed moments was tried too, and a triplet if that won, if the gap was narrow or, in r²SCAN+rVV10, if one atom had filled and empty levels close together. A molecule with a small gap was tried at other total moments. Other methods began from r²SCAN+rVV10's moments, and on a slab kept an open shell's total. The lowest state is given, and that search can miss a lower one. The values in HSE06-D3(BJ), rev-vdW-DF2 and RPBE are such single points on r²SCAN+rVV10's structures, and not those methods' own minima or saddles. RPBE has no dispersion term, so can put a state that dispersion binds, as it does a large adsorbed molecule, far too high. Short launches in RPBE start each run, seed its spins, and print the charges of r²SCAN+rVV10's orbitals, which they then hold still. Their energies and forces, of which VASP can warn, aren't used. HSE06's exact exchange is on VASP's coarser grid (PRECFOCK = Fast), which by an estimate puts about 1% of such cases off by 0.02 to 0.05 eV, or over 10% of a small value.", "search": "Paths were searched with the potential PET-MAD (PET-MAD-S 1.6, learned from r²SCAN without spin), with D3(BJ) added. From 3 choices of reacting atoms it relaxed 80 poses with the bonds half made, tried to climb from 3 of them to saddles, and drove the bonds from 10 other starts, and found 10 paths, repeats included. The choices were of these sorts: at the reacting atom; at its neighbour. One of the lowest paths was then tried in DFT. A lower path, or another reaction altogether, may exist. Any barrier between the gas and the path's start wasn't searched for in DFT. Beside those counts, a second search from 22 new starts, with another learned potential, offered DFT one further path. Paths that begin after some other reaction were refused.", "clusters": "A value “on a cluster” is the slab's in HSE06-D3(BJ), plus the named method's less HSE06-D3(BJ)'s on H10FSi4, which is cut from each structure around the reacting atoms, with H on its 9 cut bonds. A gas is its own cluster. Those runs are PySCF's, all-electron and scalar-relativistic (X2C), with density fitting and no counterpoise correction. The functionals are in x2c-TZVPPall with added diffuse functions, and the VV10 and rVV10 terms are evaluated on densities that were converged without them. CCSD(T) is on restricted Hartree–Fock orbitals in x2c-TZVPPall, with a frozen core, and without the empty natural orbitals that MP2 and HSE06 hardly fill. MP2 adds those orbitals and the step to x2c-QZVPPall with diffuse functions, without extrapolating. Whatever the cluster leaves out, such as most of a molecule's binding by dispersion, stays the hybrid's. As a test of the cut, the change from r²SCAN+rVV10 to HSE06-D3(BJ) in the reaction energy differs by 0.07 eV between cluster and slab, or 10% of that value. In six steps of deposition, ωB97M-V's values on a cluster lay a mean 0.07 eV (6%) from its values on the whole slab in our DFT code, mostly binding more, and 0.19 eV (25%) for one adsorption.", "zero_point_terms": "They are harmonic, from the vibrations of 6 atoms at and around the reacting bonds, with all the others held. DFT's are from central differences of 0.03 Å, which soften the turning of an X–H, so that a free H₂'s or HF's reads up to about 200i cm⁻¹. "}, "known_errors": ["For five abstractions of H from silanes and germane by H or Br atoms in the gas, whose measured activation energies are 0.03 to 0.22 eV, r²SCAN+rVV10 and HSE06-D3(BJ) gave no barrier, and CCSD(T) on r²SCAN+rVV10's paths was 67% too low, so all missed our mark. The highest step of one atom's removal didn't predict the measured activation energies of eight whole etches of Si and SiO₂, and missed our mark. Three of those, all by halogens or their atoms, had a stage for which no path to a stable product was found, and the other five were off by 0.8 eV on average (about 80%). These checks, and any counts of repeated searches, are from calculations in our DFT code, another code. The quickest 26 of 28 steps that were searched afresh in both codes had the same sort of outcome, though in one a search found only a part of the path. Their r²SCAN+rVV10 barriers and other energies differed by a mean 0.018 eV (under 2%), and by at most 0.05 eV but for two reaction energies (0.13 and 0.28 eV), whose searches probably found different products. The other 2 weren't compared.", "In a random 44 steps with a whole barrier, a harder search from another seed moved that by a mean 0.04 eV (3%), and lowered no highest saddle by over 0.05 eV, but in two it found only a barrier 0.3 or 0.5 eV (5 or 48%) higher. Of eight with a partial or stray path, it lowered one by 1.05 eV (75% of those barriers' mean). Of 11 with no barrier, it gave a saddle in one. ", "Energies are electronic ones, extrapolated to no smearing, with no zero-point, thermal or entropy terms and no spin–orbit coupling. They hold for this slab and coverage, and the slab's size wasn't varied for this case.", "Only this bond was searched, so the etchant may react more easily at another. "], "doubts": ["Semilocal DFT spreads an unpaired electron too widely, which usually lowers a radical's barriers, and can remove them."], "reacting_bonds": {"mechanism_searched": "A search for the cleavage of just this bond found no path from the whole etchant and surface. So this one asked only for the radical's binding to either of its atoms, and the equation tells what followed.", "how_the_search_began": "at the reacting atom", "bonds_to_form": ["Si49–H85"]}, "outcome": "No barrier was found along this path. DFT followed it downhill to the reacted state. It starts 0.08 eV below the reactants apart, with the gas's nearest atom 2.7 Å from one of the surface's.", "values": [{"quantity": "barrier from the path's start to its end", "definition": "No saddle was found, in r²SCAN+rVV10. The other methods didn't test that.", "eV": {"r²SCAN+rVV10": 0.0}}, {"quantity": "reaction energy", "definition": "The energy of the path's end less that of the reactants apart. It's negative where the step releases energy. The product is the minimum in which this path ends, and may not be the lowest.", "eV": {"r²SCAN+rVV10": -0.74, "CCSD(T) on a cluster": -0.35, "HSE06-D3(BJ)": -0.5, "rev-vdW-DF2": -0.84, "RPBE": -0.54, "ωB97M-V on a cluster": -0.42}, "agreement": "The slab's 3 methods with dispersion agree on the sign, and span 0.34 eV, or 46% of r²SCAN+rVV10's value. RPBE, without dispersion, has the same sign as r²SCAN+rVV10.", "zero_point_term_to_add_eV": {"r²SCAN+rVV10": 0.15}}], "states": {"about": "All of these are r²SCAN+rVV10's, unless a key names another method. An atom's number is its place in the cell, and a bonded neighbour is any atom within about 1.3 times the sum of the covalent radii, which at a saddle can be a mere contact. Energies count from the surface before the step, with any arriving gas far away. Stiff vibrations are the harmonic ones above 1300 cm⁻¹, of the atoms around the reacting bonds alone. An atom's moment is that within its Voronoi cell. A slab's gap and edges are those of the whole thin slab at its k-points, surface states and underside included, so they aren't the material's own. Those points omit Γ, so they can overstate even the slab's gap, and serve only to compare states. The dipole is the whole cell's, and is positive where its positive end is on top. Bader's charges are left out where their basins were doubtful, and on a slab with covalent bonds between like atoms, where their signs can mislead. Hirshfeld's are on another scale, and are usually several times smaller. ", "in_order": [{"state": "the surface before the step", "is": "a minimum", "bonded_neighbours_Å": {"Si49": "F73 1.60, Si56 2.35, Si58 2.35, Si46 2.36"}, "hirshfeld_charges_e": {"Si49": 0.18}, "gap_eV": {"r²SCAN+rVV10": 2.0, "HSE06-D3(BJ)": 2.43}, "band_edges_from_the_vacuum_eV": {"r²SCAN+rVV10": {"highest_filled": -7.01, "lowest_empty": -5.02}, "HSE06-D3(BJ)": {"highest_filled": -7.38, "lowest_empty": -4.95}}, "dipole_e_Å": -1.21}, {"state": "the arriving gas", "is": "an atom of H", "bonded_neighbours_Å": {"H85": "none"}, "hirshfeld_charges_e": {"H85": 0.0}, "moments_muB": {"molecule": 1.0, "H85": 1.0}}, {"state": "the path's start", "is": "no minimum, but the point from which DFT's free relaxation began, as the potential's search placed it", "energy_eV": -0.08, "lengths_Å": {"Si49–H85": 3.13}}, {"state": "the path's end", "is": "a minimum", "energy_eV": -0.74, "lengths_Å": {"Si49–H85": 1.54}, "stiff_vibrations_per_cm": [1857], "bonded_neighbours_Å": {"Si49": "H85 1.54, F73 1.62, Si58 2.38, Si56 2.38, Si46 2.55", "H85": "Si49 1.54"}, "hirshfeld_charges_e": {"Si49": 0.15, "H85": -0.04}, "moments_muB": {"cell": 1.0, "Si46": 0.22, "H85": 0.2}, "gap_eV": {"r²SCAN+rVV10": 0.59, "HSE06-D3(BJ)": 0.95}, "dipole_e_Å": -1.21}]}, "structures": {"about": "Positions in Å of the reacting groups and the atoms that hold them, with the vacuum along +z. The minima and saddles are r²SCAN+rVV10's. The slab is periodic in its plane, so two bonded atoms may be printed a cell apart.", "the path's start": "Si46 5.76 2.73 12.95; Si49 5.77 4.08 14.89; Si56 3.84 5.42 14.88; Si58 7.69 5.43 14.88; F73 5.77 3.08 16.15; H85 5.77 5.19 17.82", "the path's end": "Si46 5.76 2.79 12.97; Si49 5.77 4.10 15.16; Si56 3.80 5.41 14.86; Si58 7.73 5.41 14.87; F73 5.77 2.63 15.84; H85 5.76 4.89 16.48"}, "run_times": ["search for the step's paths with the learned potential PET-MAD and D3(BJ), 2 runs (85 atoms): 187 to 1,579 s each on 16 vCPUs (AMD EPYC).", "starts for a second search with the learned potential PET-MAD and D3(BJ), 2 runs (85 atoms): 98 to 203 s each on 8 vCPUs (AMD EPYC).", "searches for saddles and their ends with a learned potential, and not DFT, 2 runs (85 atoms): 18 to 86 s each on one shared H100.", "search for the lowest product with the learned potential PET-MAD and D3(BJ) (85 atoms): 236 s on 16 vCPUs (AMD EPYC).", "single points on a second search's paths with the learned potential PET-MAD and D3(BJ) (85 atoms): 31 s on 4 vCPUs (AMD EPYC).", "single points of a molecule or a capped cluster in HSE06-D3(BJ), ωB97M-V, r²SCAN+rVV10, in a triple-zeta basis, in PySCF, 3 runs (1 to 15 atoms): 7 to 243 s each on 8 vCPUs (AMD EPYC, Intel Xeon).", "CCSD(T) of a molecule or a capped cluster in a triple-zeta basis, with MP2 in a quadruple-zeta one, in PySCF, 2 runs (1 to 14 atoms): 4 to 98 s each on 8 vCPUs (AMD EPYC).", "CCSD(T) of a molecule or a capped cluster in a triple-zeta basis, with MP2 in a quadruple-zeta one, in PySCF (15 atoms): 408 s on 16 vCPUs (Intel Xeon).", "search for open lines to the bond with the learned potential PET-MAD and D3(BJ) (85 atoms): 186 s on 16 vCPUs (Intel Xeon).", "search for an intact product with the learned potential PET-MAD and D3(BJ) (85 atoms): 308 s on 16 vCPUs (AMD EPYC)."]}